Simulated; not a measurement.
{"formula": "Ca2MgRh4Sb3", "space_group": "P-4m2", "property": "electric field gradients and quadrupole couplings", "method": {"name": "r²SCAN", "program": "dft", "known_error": "In our tests on 74 crystals, 83 quadrupole couplings of various elements lay typically 10% from the measured ones, and within 25% four times in five, though small ones can be far off."}, "notes": ["The gradients are for atoms at rest. Vzz is the tensor's principal value of largest size. A coupling is the size of eQVzz/h, for the isotope's tabulated quadrupole moment Q (Stone, IAEA, INDC(NDS)-0833, 2021). A site's number counts its element's sites in the structure's order.", "Spin–orbit coupling is left out, which can move the gradients at and beside Sb. In our tests it moved some heavy elements' by next to nothing, and Bi's in Bi₂Se₃ by over half."], "caution": "Some of these results are doubtful; see the notes after them.", "values": {"sites": {"Ca": {"Vzz_1e21_V_per_m2": 1.06, "asymmetry": 0.13, "isotope": "43Ca", "quadrupole_coupling_size_MHz": 1.05, "highest_NQR_line_MHz": 0.225}, "Mg": {"Vzz_1e21_V_per_m2": 0.25, "asymmetry": 0.0, "isotope": "25Mg", "quadrupole_coupling_size_MHz": 1.2, "highest_NQR_line_MHz": 0.36}, "Rh1": {"Vzz_1e21_V_per_m2": -0.86, "asymmetry": 0.0}, "Rh2": {"Vzz_1e21_V_per_m2": 0.86, "asymmetry": 0.0}, "Rh3": {"Vzz_1e21_V_per_m2": 8.68, "asymmetry": 0.33}, "Sb1": {"Vzz_1e21_V_per_m2": -2.04, "asymmetry": 0.0, "Vzz_axis": "along c", "isotope": "121Sb", "quadrupole_coupling_size_MHz": 26.8, "highest_NQR_line_MHz": 8.04}, "Sb2": {"Vzz_1e21_V_per_m2": -9.93, "asymmetry": 0.3, "Vzz_axis": "along c (towards a neighbouring Rh)", "isotope": "121Sb", "quadrupole_coupling_size_MHz": 130, "highest_NQR_line_MHz": 38.5}}}, "structure": {"cell": {"a": 4.299, "c": 11.124}, "sites": [["Ca", "2g", 0, 0.5, 0.2495], ["Mg", "1a", 0, 0, 0], ["Rh", "1c", 0.5, 0.5, 0.5], ["Rh", "1d", 0, 0, 0.5], ["Rh", "2g", 0, 0.5, 0.8631], ["Sb", "1b", 0.5, 0.5, 0], ["Sb", "2g", 0, 0.5, 0.6336]], "relaxed_in": "r²SCAN", "starting_structure": "a calculated one from the Alexandria database"}, "ground_state": {"method": "r²SCAN", "program": "dft", "energy_above_hull_meV_per_atom": 50, "magnetic_order": "none"}, "notes_on_the_results": {"notes": ["At Sb1, a coarser mesh of k-points changes the gradient by 7%.", "By Löwdin's projections, Sb1's p orbital along the axis of Vzz holds 1.25 electrons, and the two across it 1.28 each on average; Sb2's p orbital along the axis of Vzz holds 1.18 electrons, and the two across it 1.16 each on average. These counts move charge from anions to cations, so they compare only between sites with like neighbours, and to about 0.03 electron. In our tests an imbalance of under 0.2 electron followed the gradient poorly.", "At Ca, Mg, Rh1, Rh2 and Rh3, a coarser mesh of k-points may change the gradient by up to a quarter, or by 0.04 × 10²¹ V/m² where it is small."]}, "run_times": {"this_property": ["r²SCAN single point with electric field gradients, 2 runs (10 atoms): 16 s (968 k-points) and 27 s (1,960 k-points) on 16 vCPUs (AMD EPYC).", "r²SCAN single point (10 atoms, 432 k-points): 40 s on 4 vCPUs (AMD EPYC).", "Together these used 14 vCPU-minutes."]}}